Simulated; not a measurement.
{"formula": "CaRhIr", "space_group": "Imma", "property": "optical response and colour of a metal", "method": {"name": "r²SCAN", "program": "dft", "known_error": "In our tests on 21 metals, its reflectance near 633 nm missed the measured one by 4 percentage points in the median, but by 19 to 28 in copper, TiN and AuAl₂, and in an earlier test by 38 in VN."}, "notes": ["The spectrum is that of independent particles, without local fields or spin–orbit coupling. The free electrons' damping isn't calculated, but taken as 0.1 eV. The transitions between bands are smeared by 0.1 eV, and their lifetimes, which would smooth peaks and dips, are left out.", "A reflectance is a flat surface's at normal incidence, and the colour is that of its mirror reflection in daylight. They and ε are means over polarisations. The film is free-standing and has that mean ε, and the sunlight is AM1.5G. The sphere is far smaller than the wavelength, and a value for a range is a mean over photon energy.", "The lowest plasmon is taken as the first energy at which ε₁ rises through zero with an ε₂ under 2, or under 5 if that zero is sharp. The strongest peak of energy loss can lie far higher. Over 8 eV ε₁ often grazes zero, so the plasmon can be many eV wide, and another zero could have counted. Its energy hasn't been tested against measurement."], "values": {"unscreened_plasma_energy_of_free_electrons_eV": 4.24, "least_unscreened_plasma_energy_over_polarisations_eV": 3.92, "polarisation_of_plasmon_and_onset": "along a", "lowest_plasmon_eV": 9.84, "interband_onset_eV": null, "reflectance_percent": {"450 nm": 70, "550 nm": 70, "633 nm": 73, "650 nm": 73}, "permittivity_at_633_nm": {"ε1": -19, "ε2": 30}, "interband_ε2": {"0.5 eV": 69, "0.75 eV": 47, "1 eV": 38, "1.25 eV": 54, "1.5 eV": 61, "2 eV": 28, "3 eV": 10, "5 eV": 5.4}, "plasmonic_quality_−ε1/ε2_at_633_nm": 0.64, "colour_CIELAB": {"L*": 87, "a*": 2, "b*": 1, "C*": 2}, "sunlight_absorbed_by_an_opaque_piece_percent": 31, "daylight_through_a_10_nm_film_percent": 17, "width_of_hyperbolic_range_eV": 0.0, "absorption_of_a_small_sphere_in_water_um2_per_um3": {"400 to 700 nm": 12, "700 to 1350 nm": 2.6}, "mean_interband_ε2_from_800_to_2500_nm": 51}, "structure": {"cell": {"a": 5.206, "b": 5.362, "c": 7.6}, "sites": [["Ca", "4e", 0, 0.25, 0.6233], ["Rh", "4a", 0, 0, 0], ["Ir", "4c", 0.25, 0.25, 0.25]], "relaxed_in": "r²SCAN", "starting_structure": "a calculated one from the Alexandria database"}, "ground_state": {"method": "r²SCAN", "program": "dft", "energy_above_hull_meV_per_atom": 3, "magnetic_order": "none"}, "notes_on_the_results": {"notes": ["The free electrons' plasma energy is 4.24 eV (4.7 along a, 3.9 along b and 4.0 along c). The plasmon is given for light polarised along a, where the crystal conducts best. That polarisation's ε₁ first rises through zero at 0.92 eV, but with an ε₂ of 44 that is too damped to count as a plasmon. The lowest zero that is sharp, or has little loss, is the plasmon at 9.84 eV.", "Up to 8 eV, the mean ε₂ of the transitions between bands has a local peak of 61 at 1.4 eV. For light polarised along a, the ε₂ of the transitions between bands is already over 1 at 0.3 eV, the lowest energy that is looked at, so no onset is given. A clear window, in which it stays under 1 just above the plasmon, is looked for only where the plasmon lies under 5 eV.", "At 633 nm, depending on the polarisation, it reflects 74% along a, 70% along b and 74% along c, a contrast of 4 points.", "The absorption of a small sphere of it in water has no strong, clear peak between 0.5 and 5 eV, but rises to 97 μm² per μm³ by 5 eV. The sphere's plasmon needs ε₁ near −3.5 and a small ε₂.", "From 6.74 eV to 6.95 eV, ε₁ is negative for one polarisation and positive for another, and that is the widest of several such stretches. But to count as hyperbolic it has to be larger in size than ε₂ in both, and no such range is 0.05 eV wide. Within that stretch it comes nearest at 6.84 eV, where ε is −0.81 + 4.2i along a, 0.24 + 4.5i along b and 0.00 + 4.1i along c."]}, "run_times": {"this_property": ["r²SCAN single point with independent-particle optics (6 atoms, 576 k-points, 62 empty bands, k·p interpolation between the k-points): 31 min on 4 vCPUs (AMD EPYC)."]}}